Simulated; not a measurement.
{"formula": "LaAuSb2", "space_group": "P4/nmm", "property": "the elastic constants, and the bulk, shear and Young's moduli", "method": {"name": "small strains, starting from the crystal as relaxed in optB88-vdW", "program": "VASP 6.6.1", "run_in": "optB88-vdW", "as_run": ["VASP strained the relaxed crystal, in optB88-vdW."], "in_general": "The cell is strained slightly along each independent direction, its atoms are relaxed, and the elastic constants are read from the stresses, in the ground state's own method and magnetic order. The moduli are Hill's means for a dense polycrystal at 0 K. They say how a perfect crystal gives at first, and nothing of when it yields or breaks. Our DFT code, VASP or ABINIT gives the forces and stresses, and our own scripts fit the constants to them. Outside our DFT code they also relax the atoms, and they correct VASP's stress for its cutoff."}, "notes": ["VASP strained the relaxed crystal, in optB88-vdW."], "structure": {"origin_choice": 2, "cell": {"a": 4.497, "c": 10.52}, "sites": [["La", "2c", 0.25, 0.25, 0.2511], ["Au", "2a", 0.75, 0.25, 0], ["Sb", "2b", 0.75, 0.25, 0.5], ["Sb", "2c", 0.25, 0.25, 0.8254]], "relaxed_in": "optB88-vdW", "starting_structure": "a measured one from the Crystallography Open Database"}, "values": {"bulk_modulus_in_GPa": null, "shear_modulus_in_GPa": null, "Young's_modulus_in_GPa": null}, "notes_on_the_results": {"notes": ["Stiffness: no result. A strained cell's calculation didn't finish."]}, "run_times": {"this_calculation": ["The learned potential PET-OMat, finite-difference Hessian to precondition DFT's relaxation (8 atoms): 16 s on 4 vCPUs (Intel Xeon).", "VASP, optB88-vdW relaxation in a fixed cell for the elastic constants, unfinished (8 atoms, 1,575 k-points): 6.0 h on 16 vCPUs (Intel Xeon).", "Together these used 96 vCPU-hours."]}}